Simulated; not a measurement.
{"formula": "Pa2VF11", "space_group": "C2/c", "property": "electric field gradients and quadrupole couplings", "method": {"name": "r²SCAN", "program": "dft", "known_error": "In our tests on 74 crystals, none a known magnet or with a U, 83 quadrupole couplings lay typically 10% from the measured ones, but small ones can be far off, and in four salts with nearly degenerate d orbitals Fe's Mössbauer splittings were mostly 1.6 to 3 times too large."}, "notes": ["The gradients are for atoms at rest. Vzz is the tensor's principal value of largest size. A coupling is the size of eQVzz/h, for the isotope's tabulated quadrupole moment Q (Stone, IAEA, INDC(NDS)-0833, 2021). A site's number counts its element's sites in the structure's order.", "Spin–orbit coupling is left out, which can move the gradients at and beside Pa. In our tests it moved some heavy elements' by next to nothing, and Bi's in Bi₂Se₃ by over half.", "The gradients are those of the magnetic state, whose order, uneven filling of the orbitals or slight distortion can give a site a gradient or an asymmetry that the structure's symmetry forbids. Where it makes a site's atoms differ, the largest is given. An NQR line leaves out the hyperfine field of that order, which would split it.", "The remaining notes are on the crystal's structure and ground state.", "Few compounds of Pa have been made, so a missing competing phase is likelier than usual.", "A partly filled 5f shell has several states in r²SCAN, and a calculation can end in one that is up to 0.1 eV per atom above the lowest, with another gap and another ranking of the magnetic orders. An order of the 5f electrons can distort a crystal far more here than it really does: in our tests it strained a cubic one by 3.5%.", "Without a U, r²SCAN can turn an insulating oxide or halide with moments into a metal.", "r²SCAN can give a metal moments that are too large, or that the real one lacks, and can choose the wrong order."], "caution": "Some of these results are doubtful; see the notes after them.", "structure": {"cell": {"a": 13.534, "b": 8.897, "c": 9.933, "beta": 132.38}, "sites": [["Pa", "8f", 0.2354, 0.1365, 0.1928], ["V", "4e", 0, 0.3414, 0.25], ["F", "4c", 0.25, 0.25, 0], ["F", "8f", 0.0487, 0.0973, 0.943], ["F", "8f", 0.0834, 0.3449, 0.5138], ["F", "8f", 0.1248, 0.4947, 0.8099], ["F", "8f", 0.1315, 0.1919, 0.2912], ["F", "8f", 0.2375, 0.1039, 0.7647]], "relaxed_in": "r²SCAN", "starting_structure": "a calculated one from the Alexandria database"}, "values": {"sites": {"Pa": {"Vzz_1e21_V_per_m2": null}, "V": {"Vzz_1e21_V_per_m2": -2.46, "asymmetry": 0.13, "Vzz_axis": "towards a neighbouring F", "isotope": "51V", "quadrupole_coupling_size_MHz": 3.1, "highest_NQR_line_MHz": 0.663}, "F1": {"Vzz_1e21_V_per_m2": 7.32, "asymmetry": 0.16}, "F2": {"Vzz_1e21_V_per_m2": 2.15, "asymmetry": 0.8}, "F3": {"Vzz_1e21_V_per_m2": 6.62, "asymmetry": 0.21}, "F4": {"Vzz_1e21_V_per_m2": 7.64, "asymmetry": 0.22}, "F5": {"Vzz_1e21_V_per_m2": 6.37, "asymmetry": 0.33}, "F6": {"Vzz_1e21_V_per_m2": 6.45, "asymmetry": 0.2}}}, "ground_state": {"method": "r²SCAN", "program": "dft", "energy_above_hull_meV_per_atom": 51, "magnetic_order": "antiferromagnetic"}, "notes_on_the_results": {"notes": ["In 10²¹ V/m², Vzz comes out as −20.3 (asymmetry 0.67) at Pa. That isn't given as a value, since the f shell may be partly filled, and this calculation can't be relied on for which of its orbitals are filled.", "By Löwdin's projections, V's d orbitals hold 3.31 electrons, and dxy + dx²−y² − (dxz + dyz)/2 − dz² is −0.25, with z along the axis of Vzz. These counts move charge from anions to cations, so they compare only between sites with like neighbours, and to about 0.03 electron. A positive imbalance makes Vzz more positive, but uneven p orbitals, which aren't counted, often outweigh it.", "At F1, F2, F3, F4, F5 and F6, a coarser mesh of k-points may change the gradient by up to a quarter, or by 0.04 × 10²¹ V/m² where it is small.", "Where the asymmetry is near 1, Vzz's sign and axis say little.", "The remaining notes are on the crystal's structure and ground state.", "The crystal's relaxation moved far from the starting structure.", "The crystal's relaxation began in space group Ibam with 28 atoms in the primitive cell, and didn't keep that symmetry.", "The ground state's moments on protactinium are the spins alone, without the orbital moments that spin–orbit coupling brings. The real moments on protactinium, and their order, may be quite different, or they may vanish.", "Against the structure on which the magnetic orders were first compared, the lowest one's relaxation strains the crystal by up to 6.4% and shifts atoms by up to 1.16 Å.", "The ground state's Fermi level lies less than 0.1 eV below a gap of about 0.9 eV, with 2 holes between them for every 28 atoms. r²SCAN puts the filled 5f levels of protactinium too high and the empty ones too low, which can close a gap."]}, "run_times": {"this_property": ["r²SCAN single point with electric field gradients, 3 runs (28 atoms, spin-polarised): from 4.4 min to 15 min (both of those: 108 k-points) on 16 vCPUs (Intel Xeon), summing to 27 min.", "r²SCAN single point (28 atoms, 6×6×6 k-mesh, spin-polarised): 10 min on 16 vCPUs (Intel Xeon).", "Together these used 9.9 vCPU-hours."]}}